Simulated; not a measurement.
{"formula": "Ta3Mo", "space_group": "Pmma", "property": "orbital make-up of the electronic states", "method": {"name": "r²SCAN, with Löwdin's projections of the states", "program": "our DFT code", "known_error": "In our tests on 61 crystals, our DFT code and VASP agreed within 0.05 eV on a centre and 1 point on a share nine times in ten, but another choice of orbitals often changes a share by 10 to 60% of itself, and typically moves a centre by 0.1 eV, or by 0.3 for an early metal's d and 0.7 for a metal's p."}, "notes": ["Our DFT code projects the states on free atoms' orbitals, made orthogonal by Löwdin's method, and our own script averages over energy, so counts and shares are approximate.", "A shell's centre is the mean energy of the middle 80% of its filled states, over all its element's atoms, and its marks are the means around their 10% and 90% points. Its count includes its share of the bonds, so a formally empty shell has one too.", "Energies are from the Fermi level, and states are counted down to −17 eV. A shell may have gaps between its marks, so its centre is a mean and needn't be a level. Weight in a distant band can pull a mark far out, and the centre too.", "Densities of states are of both spins, and are converged to about 5%, except beside narrow peaks and in dips. Those at the Fermi level are averaged over about 0.1 eV, so beside a steep edge they take in its tail.", "The rest of the states lies in shells that aren't named, such as most elements' outer s, or in no orbital, as between the atoms. Most metals' empty p shells aren't projected on, so their neighbours' counts and shares take in part of that weight.", "These states are calculated without spin–orbit coupling, which would split Ta 5d."], "values": {"filled_shells": {"Ta 5d": {"electrons_per_atom": 4.0, "centre_eV": -1.91, "lower_mark_eV": -3.9, "upper_mark_eV": -0.4}, "Mo 4d": {"electrons_per_atom": 5.4, "centre_eV": -1.97, "lower_mark_eV": -3.9, "upper_mark_eV": -0.5}}, "states_at_the_fermi_level_per_eV_per_atom": 0.86, "mean_states_per_eV_per_atom_in_ranges_from_the_fermi_level": {"−1.5 to 0 eV": 1.31, "−0.3 to 0 eV": 0.96, "0 to 0.3 eV": 0.84, "0 to 1.5 eV": 0.51}, "shares_at_the_fermi_level_percent": {"Ta 5d": 67, "Mo 4d": 17, "the rest": 15}, "states_at_the_fermi_level_per_eV_per_atom_of_its_element": {"Ta 5d": 0.77, "Mo 4d": 0.59}}, "structure": {"cell": {"a": 4.629, "b": 3.248, "c": 9.232}, "sites": [["Ta", "2e", 0.25, 0, 0.1174], ["Ta", "2e", 0.25, 0, 0.6367], ["Ta", "2f", 0.25, 0.5, 0.3798], ["Mo", "2f", 0.25, 0.5, 0.8746]], "relaxed_in": "r²SCAN", "starting_structure": "a calculated one from the Alexandria database"}, "ground_state": {"method": "r²SCAN", "program": "our DFT code", "energy_above_hull_meV_per_atom": 17, "magnetic_order": "none"}, "notes_on_the_results": {"notes": ["Within 1.5 eV of the Fermi level the density of states, per eV and atom and averaged over about 0.1 eV, is highest (1.61) at −0.70 eV. It stays above half of that from −2.12 to +0.28 eV, which reaches beyond those 1.5 eV. Within 1.5 eV of the Fermi level it is lowest (0.34) at +1.15 eV.", "The remaining notes are on the crystal's structure and ground state.", "Another structure of this formula, one from Alexandria in space group Immm, lies 9 meV per atom below the crystal."]}, "run_times": {"this_property": ["Our DFT code, r²SCAN single point with density of states (8 atoms, 352 k-points, 1,960-point k-mesh for the density of states): 26 s on 16 vCPUs (Intel Xeon)."]}}